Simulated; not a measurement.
{"formula": "Sc4RhAg3", "space_group": "P4/mmm", "property": "Bader charges", "method": {"name": "r²SCAN, with Bader's analysis of the density", "program": "our DFT code", "known_error": "In our tests on over 100 crystals, our DFT code's and VASP's mean charges of an element differed by 0.01 e in the median, and by about 0.3 e at most, in perchlorates, where our DFT code's match a calculation with all the electrons."}, "notes": ["Sites are numbered by element in the order of the structure's list, and are given only where an element's atoms differ by 0.05 e or more.", "A Bader charge is not an oxidation state: in a salt it's usually smaller, and in an alloy it also counts how the atoms share the space.", "Our own script averages the atoms' charges, and gives any maximum of the density on a bond between two like atoms of a non-metal or metalloid to those atoms.", "Electrons between the atoms, as in an electride, count as an atom's unless the density has a maximum there."], "structure": {"cell": {"a": 3.322, "c": 13.803}, "sites": [["Sc", "2g", 0, 0, 0.1124], ["Sc", "2g", 0, 0, 0.3711], ["Rh", "1c", 0.5, 0.5, 0], ["Ag", "1d", 0.5, 0.5, 0.5], ["Ag", "2h", 0.5, 0.5, 0.2431]], "relaxed_in": "r²SCAN", "starting_structure": "a calculated one from the Alexandria database"}, "values": {"mean_charges_e": {"Sc": 1.55, "Rh": -1.83, "Ag": -1.46}, "charges_of_unlike_sites_e": {"Ag1": -1.53, "Ag2": -1.43}, "mean_basin_volumes_Å3": {"Sc": 11.6, "Rh": 25.7, "Ag": 26.8}}, "ground_state": {"method": "r²SCAN", "program": "our DFT code", "energy_above_hull_meV_per_atom": 13, "magnetic_order": "none"}, "run_times": {"this_property": ["Our DFT code, r²SCAN single point with Bader charges (8 atoms, 576 k-points): 21 s on 4 vCPUs (AMD EPYC)."]}}